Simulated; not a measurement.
{"formula": "CsMgCl3", "space_group": "P6_3/mmc", "property": "spin–orbit splittings at the band edges", "method": {"name": "r²SCAN with spin–orbit coupling", "program": "dft", "known_error": "In our tests on 11 semiconductors with no atom heavier than tellurium, r²SCAN's split-off energies were typically 5% under the measured ones (in Carrier and Wei, arXiv:cond-mat/0403409), while its gaps are usually too narrow, and its spin splittings have had only one test against measurement (Sakano et al., arXiv:1205.3005)."}, "notes": ["The bands, and so the gap, were made self-consistent with spin–orbit coupling, with no atom moved.", "The crystal has an inversion, which with time reversal keeps every level twofold, so no band's spins are split.", "The remaining notes are on the crystal's structure and ground state.", "The gap of a halide in r²SCAN+rVV10 is typically 25 to 35% too narrow, by our tests."], "structure": {"cell": {"a": 7.188, "c": 6.124}, "sites": [["Cs", "2c", "1/3", "2/3", 0.25], ["Mg", "2a", 0, 0, 0], ["Cl", "6h", 0.842, 0.684, 0.25]], "relaxed_in": "r²SCAN+rVV10", "starting_structure": "a calculated one from the Materials Project"}, "values": {"r²SCAN_gap_without_the_coupling_eV": 6.24, "r²SCAN_gap_with_the_coupling_eV": 6.24, "valence_top_at": "Γ", "conduction_bottom_at": "Γ", "valence_spin_splitting_meV": 0, "valence_spin_splitting_coefficient_α_eV_Å": 0, "conduction_spin_splitting_meV": 0, "conduction_spin_splitting_coefficient_α_eV_Å": 0}, "measured": ["Measured: band gap 8.5 eV."], "ground_state": {"method": "r²SCAN+rVV10", "program": "dft", "energy_above_hull_meV_per_atom": 0, "magnetic_order": "none"}, "notes_on_the_results": {"notes": ["Without the coupling, neither edge is a threefold level that lies clear of the other bands, so no split-off energy is given."]}, "run_times": {"this_property": ["r²SCAN single point, 2 runs (10 atoms): 13 s (162 k-points) and 14 s (4×4×4 k-mesh) on 4 vCPUs.", "r²SCAN single point with band energies, 2 runs (10 atoms, 4×4×4 k-mesh): 10 s (bands at 3 k-points) and 13 s (bands at 40 k-points) on 4 vCPUs (AMD EPYC).", "r²SCAN+SOC single point with band energies (10 atoms, 4×4×4 k-mesh, with a search for the band edges over many further k-points): 11 s on 16 vCPUs (AMD EPYC).", "Together these used 6.3 vCPU-minutes."]}}